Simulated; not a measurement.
{"formula": "SrCu2O2", "space_group": "I4_1/amd", "property": "relaxed structure and ground state", "method": {"name": "PBE0", "program": "dft", "in_general": "The crystal is relaxed with density functional theory in a plane-wave PAW code, using PBE0, a hybrid functional with a quarter of exact exchange, with spin. DFT starts from a learned potential's guess (PET-MAD or PET-OMat) where that lies near the starting structure, and from the starting structure too where the guess goes far. A few collinear magnetic orders are tried wherever a moment survives, and the relaxation keeps the starting symmetry unless such an order lowers it. All this is at 0 K, for perfectly ordered crystals, without zero-point energy, spin–orbit coupling, a Hubbard U or long-range dispersion forces. Here r²SCAN relaxes each crystal first and searches its magnetic orders. PBE0 then relaxes it again on a coarser k-mesh, and its energy is corrected to the usual mesh by the change that r²SCAN shows between the two. In HSE06, where we tested it, that leaves an error of about 2 meV per atom in an insulator, and up to 20 in a metal. Where both functionals give a crystal no moments and a gap of over 0.15 eV, and r²SCAN shows that the coarser mesh displaces its structure, that is corrected in the same way.", "caveats": ["PBE0 is meant for wide gaps. In our tests, those that it put under 5 eV were 0.5 eV too wide on average, though ZnO's and AgCl's were a little too narrow."]}, "structure": {"origin_choice": 2, "cell": {"a": 5.494, "c": 9.795}, "sites": [["Sr", "4a", 0, 0.75, 0.125], ["Cu", "8d", 0, 0, 0.5], ["O", "8e", 0, 0.25, 0.1251]], "relaxed_in": "PBE0", "starting_structure": "a calculated one from the Materials Project", "before_relaxation": {"space_group": "I4_1/amd", "origin_choice": 2, "cell": {"a": 5.451, "c": 9.829}, "sites": [["Sr", "4a", 0, 0.75, 0.125], ["Cu", "8d", 0, 0, 0.5], ["O", "8e", 0, 0.25, 0.1248]]}}, "values": {"volume_Å3_per_atom": 14.79, "density_g_per_cm3": 5.54, "formation_energy_eV_per_atom": -1.464, "band_gap_eV": 3.91, "least_direct_gap_eV": 3.91, "magnetic_order": "none"}, "notes_on_the_results": {"notes": ["Relaxed SrCu₂O₂: space group I4_1/amd, 10 atoms in the primitive cell, 14.79 Å³ per atom, 5.54 g/cm³", "Neighbours: Sr has 6 O (2 at 2.45 and 4 at 2.75 Å, the nearest two 180° apart) [SrO₆ octahedron, uneven bonds]. Cu has 2 O at 1.84 Å (180° apart) and 2 Cu at 2.75 Å. O has 2 Cu at 1.84 Å (97° apart) and 3 Sr (1 at 2.45 and 2 at 2.75 Å). The shortest Sr–Cu distance is 3.31 Å and Sr–Sr 3.68 Å.", "Formation energy: −1.464 eV per atom, from fcc Sr (space group Fm-3m), fcc Cu (space group Fm-3m) and O₂ molecules.", "Magnetism: no moments.", "r²SCAN had relaxed the crystal to 14.60 Å³ per atom.", "Band gap (PBE0): 3.91 eV, direct, at Γ. On this structure r²SCAN's gap is 2.16 eV, and direct. PBE0 is meant for wide gaps. In our tests, those that it put under 5 eV were 0.5 eV too wide on average, though ZnO's and AgCl's were a little too narrow."]}, "run_times": {"this_calculation": ["r²SCAN single point, 4 runs (10 atoms): from 7 s (32 k-points) to 10 s (245 k-points) on 4 vCPUs, summing to 33 s.", "r²SCAN relaxation (10 atoms, 75 k-points, 4 steps): 12 s on 4 vCPUs (Intel Xeon 6975P-C).", "PBE0 relaxation (10 atoms, 32 k-points, 4 steps): 19 s on 16 vCPUs (AMD EPYC).", "r²SCAN single point with band energies, 2 runs (10 atoms, 75 k-points): 5 s (bands at 3 k-points) and 13 s (bands at 61 k-points) on 4 vCPUs (Intel Xeon).", "PBE0 single point (10 atoms, 75 k-points): 16 s on 16 vCPUs (AMD EPYC).", "Together these used 14 vCPU-minutes."]}}